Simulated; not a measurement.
{"formula": "Pt2IrO6", "space_group": "C2/m", "property": "magnetic ground state among collinear orders", "method": {"name": "r²SCAN+rVV10", "program": "The DFT code, and the DFT code for spin–orbit coupling, in r²SCAN's locally collinear form", "known_error": "On insulators without a U in our tests, it told rightly whether a magnet has a net moment or is an antiferromagnet in 124 of 135, missed measured ordered moments by 0.4 μB on average, and gave an order to 9 of 22 that really have none. Its competing phases and elements may have used any of our builds. Put on one zero, their energies agreed within 0.13 meV per atom in nine of ten, but about one magnetic run in fifty ended in another state."}, "notes": ["The moments are spins alone, and a site's is that within a sphere whose radius is about 0.4 of its atom's shortest bond. That holds only a third to three quarters of a 4d or 5d ion's spin.", "The values with spin–orbit coupling rest on a further run, with no atom moved and the spins started along c. All the others leave it out.", "Without a U, the gap in r²SCAN+rVV10 of a compound with moments on an open d shell can be several times too narrow.", "The magnetic orders were compared without spin–orbit coupling, which is strong on Ir, and can change which is lowest."], "caution": "Some of these results are doubtful; see the notes after them.", "structure": {"cell": {"a": 12.283, "b": 3.119, "c": 5.494, "beta": 91.63}, "sites": [["Pt", "4i", 0.3332, 0, 0.6662], ["Ir", "2a", 0, 0, 0], ["O", "4i", 0.1602, 0, 0.0993], ["O", "4i", 0.1722, 0, 0.5703], ["O", "4i", 0.492, 0, 0.7689]], "relaxed_in": "r²SCAN+rVV10", "starting_structure": "a calculated one from the Alexandria database"}, "values": {"magnetic_order": "antiferromagnetic", "kind_of_order_is_decided_in_this_method": true, "net_moment_μB_per_formula_unit": 0.0, "site_moments_μB": {"Ir": [0.38, -0.38]}, "with_spin_orbit": {"sizes_of_spin_moments_μB": {"Ir": 0.24}}, "without_it_on_the_same_k_points": {"sizes_of_spin_moments_μB": {"Ir": 0.39}}, "list_of_orders": [{"order": "the ground state's order (spins opposed in all of the Ir–Ir pairs at 3.11 Å and all at 5.49 Å)", "energy_meV_per_magnetic_atom": -53}, {"order": "spins opposed in all of the Ir–Ir pairs at 3.11 Å and none at 5.49 Å", "energy_meV_per_magnetic_atom": -53}, {"order": "parallel spins (0.2 μB on Ir)", "energy_meV_per_magnetic_atom": 0}, {"order": "spins opposed in none of the Ir–Ir pairs at 3.11 Å and all at 5.49 Å (0.2 μB on Ir)", "energy_meV_per_magnetic_atom": 6.3}]}, "ground_state": {"method": "r²SCAN+rVV10", "program": "The DFT code, and the DFT code for spin–orbit coupling, in r²SCAN's locally collinear form", "energy_above_hull_meV_per_atom": 161}, "notes_on_the_results": {"notes": ["By their coarse meshes of k-points, the list's energies can be several meV off.", "Spins are opposed in all of the Ir–Ir pairs at 3.12 Å. The spins form alternating (1 1 −1) layers, 2.7 Å apart.", "This is the lowest state found from 15 collinear starts. The list's distances and energies, per Ir, are from rougher runs with fewer k-points, on the structure relaxed from parallel spins. With the two compared states relaxed and with the full k-points, this state lies 55 meV per Ir below parallel spins. The list leaves out the state without moments, which lies at +14.3. In the list, the states at 0 and +6.3 are metals.", "The two runs' gaps are 0.50 eV with the coupling and 0.40 eV without it. The gap with the coupling is given as it stands, so its difference from the ground state's own gap includes the change of PAW data. The spins' common axis was held where it started, and another may be lower in energy.", "With spin–orbit coupling, Ir's spin density can point many ways within each atom, and r²SCAN has no unique form for that. The run with it takes the locally collinear form, which follows the spin's direction at each point. The gap and Ir's spin can depend strongly on that choice, and on the code. The projected form, which is the DFT code's default and takes only the spin along one axis, tends to give narrower gaps, and the multicollinear form wider ones. None is known to be the most accurate.", "The integral of the spin density's size, whatever its direction, is 0.82 μB per formula unit with the coupling and 0.73 without it."]}}